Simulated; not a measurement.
{"formula": "Cr3Te4", "space_group": "C2/m", "property": "vacancy", "of": {"defect": "Te vacancy", "site": ["Te", "4i", 0.1209, 0, 0.4532], "charge": 0}, "method": {"name": "r²SCAN+rVV10 supercell, relaxed in a fixed cell", "program": "dft", "known_error": "In 25 pure metals the vacancy's energy was 0.3 eV from the measured one on average and up to 1.1 eV off; no alloy or metallic compound was checked, and of magnetic compounds only two oxides, whose O vacancies were 0.3 and 0.9 eV too high."}, "notes": ["It is in a ferromagnetic supercell of 56 atoms that repeats every 10.6 Å.", "In the compound the chemical potential of Te is at most its element's, and wherever it is lower, the vacancy costs less by as much.", "An element's sites are numbered in the order in which the structure lists them.", "The values leave out spin–orbit coupling.", "The remaining notes are on the crystal's structure and ground state.", "r²SCAN+rVV10 can give a metal moments that are too large, or that the real one lacks, and can choose the wrong order.", "r²SCAN's large moments on Cr made several metals' volumes over 5% too large in our tests."], "values": {"formation_energy_with_its_atom_put_in_its_element_eV": 2.25, "the_same_with_no_atom_moved_eV": 2.37, "element_as": "trigonal Te (space group P3_121)", "change_of_net_moment_muB": 2.0}, "structure": {"cell": {"a": 14.118, "b": 3.978, "c": 6.936, "beta": 118.01}, "sites": [["Cr", "2a", 0, 0, 0], ["Cr", "4i", 0.2592, 0, 0.2778], ["Te", "4i", 0.1209, 0, 0.4532], ["Te", "4i", 0.367, 0, 0.0267]], "relaxed_in": "r²SCAN+rVV10", "starting_structure": "a calculated one from the Materials Project"}, "ground_state": {"method": "r²SCAN+rVV10", "program": "dft", "energy_above_hull_meV_per_atom": 0, "magnetic_order": "ferromagnetic"}, "notes_on_the_results": {"notes": ["Of the sites that DFT relaxed, the cheapest is Te1.", "Relaxing moves the nearest atoms: 4 Cr by 0.08 Å outwards on average.", "A learned potential (PET-OMat) gave DFT its first guesses, and found no other low minimum by pushing the atoms around this vacancy. Also relaxed: Te2, 0.19 eV higher (its largest move is Cr's 0.19 Å). That comparison is only on the relaxation's coarser k-points."]}, "run_times": {"this_property": ["The learned potential PET-OMat, relaxations of a supercell with a vacancy (55 atoms, 2 defect positions): 37 s on 16 vCPUs (AMD EPYC).", "r²SCAN+rVV10 relaxation in a fixed cell, 3 runs (18 k-points, spin-polarised, 4 steps): from 2.0 min (55 atoms) to 2.2 min (56 atoms) on 16 vCPUs (AMD EPYC), summing to 6.3 min.", "r²SCAN+rVV10 single point, 4 runs (spin-polarised): from 57 s (55 atoms, 18 k-points) to 6.5 min (55 atoms, 135 k-points) on 16 vCPUs (AMD EPYC), summing to 10 min.", "r²SCAN+rVV10 single point (7 atoms, 144 k-points, spin-polarised): 29 s on 4 vCPUs (AMD EPYC).", "Together these used 4.6 vCPU-hours.", "Its runs, timed or not, include those on the perfect crystal, but not any shared ones behind its element's energy."]}}